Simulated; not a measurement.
{"formula": "Rb3K4AgBr8", "space_group": "C2/m", "property": "Bader charges", "method": {"name": "r²SCAN+rVV10, with Bader's analysis of the density", "program": "our DFT code", "known_error": "In our tests on over 100 crystals, our DFT code's and VASP's mean charges of an element differed by 0.01 e in the median, and by about 0.3 e at most, in perchlorates, where our DFT code's match a calculation with all the electrons."}, "notes": ["A Bader charge is not an oxidation state: in a salt it's usually smaller, and in an alloy it also counts how the atoms share the space.", "Our own script averages the atoms' charges, and gives any maximum of the density on a bond between two like atoms of a non-metal or metalloid to those atoms.", "The remaining notes are on the crystal's structure and ground state.", "r²SCAN+rVV10 puts Cu's and Ag's filled d levels too high, so such a compound's gap is typically 1 to 2 eV too narrow, and can close."], "values": {"mean_charges_e": {"Rb": 0.83, "K": 0.84, "Ag": 0.56, "Br": -0.8}, "mean_basin_volumes_Å3": {"Rb": 28.2, "K": 22.3, "Ag": 24.1, "Br": 45.4}}, "structure": {"cell": {"a": 16.053, "b": 9.276, "c": 9.232, "beta": 124.9}, "sites": [["Rb", "2a", 0, 0, 0], ["Rb", "4e", 0.25, 0.25, 0], ["K", "2c", 0, 0, 0.5], ["K", "2d", 0, 0.5, 0.5], ["K", "4f", 0.25, 0.25, 0.5], ["Ag", "2b", 0, 0.5, 0], ["Br", "4i", 0.2508, 0, 0.742], ["Br", "4i", 0.2547, 0, 0.2641], ["Br", "8j", 0.0042, 0.2765, 0.2359]], "relaxed_in": "r²SCAN+rVV10", "starting_structure": "a calculated one from the Alexandria database"}, "ground_state": {"method": "r²SCAN+rVV10", "program": "our DFT code", "energy_above_hull_meV_per_atom": 44, "magnetic_order": "none"}, "run_times": {"this_property": ["Our DFT code, r²SCAN+rVV10 single point with Bader charges (16 atoms, 4×4×4 k-mesh): 26 s on 16 vCPUs (Intel Xeon)."]}}